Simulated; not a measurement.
{"formula": "MgCrRu2", "space_group": "P4/mmm", "property": "electric field gradients and quadrupole couplings", "method": {"name": "r²SCAN", "program": "dft", "known_error": "In our tests on 74 crystals, none a known magnet or with a U, 83 quadrupole couplings lay typically 10% from the measured ones, but small ones can be far off, and in four salts with nearly degenerate d orbitals Fe's Mössbauer splittings were mostly 1.6 to 3 times too large."}, "notes": ["The gradients are for atoms at rest. Vzz is the tensor's principal value of largest size. A coupling is the size of eQVzz/h, for the isotope's tabulated quadrupole moment Q (Stone, IAEA, INDC(NDS)-0833, 2021).", "The gradients are those of the magnetic state, whose order, uneven filling of the orbitals or slight distortion can give a site a gradient or an asymmetry that the structure's symmetry forbids. Where it makes a site's atoms differ, the largest is given. An NQR line leaves out the hyperfine field of that order, which would split it.", "The remaining notes are on the crystal's structure and ground state.", "r²SCAN puts the magnetic metals Cr, Fe and Co too low in energy beside many of their compounds, so one that has been made can seem unstable, most of all where that element is among its competing phases.", "r²SCAN can give a metal moments that are too large, or that the real one lacks, and can choose the wrong order."], "caution": "Some of these results are doubtful; see the notes after them.", "values": {"sites": {"Mg": {"Vzz_1e21_V_per_m2": 0.31, "asymmetry": 0.0, "Vzz_axis": "along c", "isotope": "25Mg", "quadrupole_coupling_size_MHz": 1.49, "highest_NQR_line_MHz": 0.446}, "Cr": {"Vzz_1e21_V_per_m2": 0.73, "asymmetry": 0.0, "isotope": "53Cr", "quadrupole_coupling_size_MHz": 2.64, "highest_NQR_line_MHz": 1.32}, "Ru": {"Vzz_1e21_V_per_m2": 0.89, "asymmetry": 0.0, "isotope": "101Ru", "quadrupole_coupling_size_MHz": 9.85, "highest_NQR_line_MHz": 2.96}}}, "structure": {"cell": {"a": 2.951, "c": 6.326}, "sites": [["Mg", "1a", 0, 0, 0], ["Cr", "1b", 0, 0, 0.5], ["Ru", "2h", 0.5, 0.5, 0.2746]], "relaxed_in": "r²SCAN", "starting_structure": "a calculated one from the Alexandria database"}, "ground_state": {"method": "r²SCAN", "program": "dft", "energy_above_hull_meV_per_atom": 117, "magnetic_order": "antiferromagnetic", "kind_of_order_is_decided_in_this_method": false}, "notes_on_the_results": {"notes": ["At Cr and Ru, a coarser mesh of k-points may change the gradient by up to a quarter, or by 0.04 × 10²¹ V/m² where it is small.", "The remaining notes are on the crystal's structure and ground state.", "The magnetic order is undecided, since the lowest states are too close to rank with confidence."]}, "run_times": {"this_property": ["r²SCAN single point with electric field gradients, 2 runs (8 atoms, spin-polarised): 25 s (1,734 k-points) and 37 s (3,528 k-points) on 16 vCPUs (AMD EPYC)."]}}